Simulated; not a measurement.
{"material": "amorphous Ta₀.₇Zr₀.₃O₂.₃₅ on Si", "family": "amorphous insulators on silicon, germanium and other cubic channels", "design": {"channel": "Si", "host": "Ta", "guest": "Zr", "share": 0.3, "nitrogen": 0}, "what": "one periodic stack of amorphous Ta₀.₇Zr₀.₃O₂.₃₅ and Si(001), with two interfaces", "formula": "Ta24Zr10O96Si88", "method": "A stack is periodic, with two abrupt interfaces on Si(001), and has no native oxide, interlayer, hydrogen or fixed charge. The insulator has just enough extra anions to take the electrons of the faces' cut bonds. The insulator was melted and quenched between the faces by the learned potential PET-MAD, with every mass set to 25 u, under restraints that keep the channel whole, its back bonds free of anions, the anions apart and the film unpolarised. Then r²SCAN relaxed it for up to about eight steps at one k-point, with the channel's inner planes held, and lined up the two sides by the potentials at their atoms. The insulator's edges are medians over 6 cells of the glass alone, which PET-MAD quenched and r²SCAN relaxed. They are from PBE0 with 1/ε∞ of exact exchange, in one snapshot of PET-MAD's zero-point and 300 K vibrations. The channel's edges are HSE06's at r²SCAN's lattice, with the valence edge raised as spin–orbit coupling raises r²SCAN's. The code is our DFT code, but for the channel's lattice and spin–orbit shift and the glass's ε∞, which are VASP's.", "check_against_measurements": {"summary": "This method failed its check, against internal photoemission from one group on 12 channels and photoemission from seven groups on silicon. Between channels, a change in the insulator's conduction edge over the channel's valence edge was 0.68 eV off (root mean square), where 0.5 was allowed and predicting no change gives 0.70. A change of insulator was 0.69 eV off for electrons, against 0.64, and 0.87 for holes, against 0.92. Without silica, both were about twice as far off as predicting no change. Against internal photoemission, the conduction edges of insulators other than silica lay 0.5 eV too low on silicon, on average, and 0.5 eV too high on germanium. Barriers for holes were 0.7 eV too high on average, and Al₂O₃'s and HfO₂'s on silicon 0.9 to 2.3 eV too high. Nine of the alloy channels weren't compared, SiGe among them. The channel's gap, which the barrier for electrons subtracts, is unchecked, as are the density, the permittivity and the bonds.", "properties": {}}, "caveats": ["The potential feels no long-range field, and it sets where the ions near the interface end up, and so the interface's dipole. Melting eight pairs again in r²SCAN moved their mean barriers by up to 0.7 eV, and the standard errors leave that out.", "A stack has a gap if r²SCAN gives it over 0.3 eV at its one k-point. The others are averaged in, and the mean is unsound if they are the majority.", "By our own rule, a cell is partly crystallised if its cations' strongest Bragg peak is over half a perfect crystal's. Glassy ones have 0.15 to 0.4 of it, and some lie between.", "The hybrid's gaps of these glasses can miss those of real films by about 2 eV either way. Silica's is 9.9 eV against a measured 8.9 (Afanas'ev and Stesmans, 2000)."], "against_photoemission": "This very pair wasn't compared. In the check's Ta₂O₅ on Si, the barrier for holes is 0.53 eV above one group's measured value. This design may miss by another amount.", "this_stack": {"electron_barrier_ev": 0.358, "hole_barrier_ev": 4.068, "r2scan_gap_at_one_k_point_ev": 0.552}, "mean_of_all_stacks": {"electron_barrier_ev": 0.615, "hole_barrier_ev": 3.812, "percent_with_a_gap": 100.0}, "partly_crystallised": false, "strongest_bragg_peak_of_the_cations": 0.248, "mean_atom_of_the_channel_faces": {"bonds_to_insulator_anions": 2.062, "bonds_to_insulator_cations": 0.0, "bonds_along_the_face": 0.0, "share_with_under_four_bonds": 0.0}, "largest_force_left_ev_angstrom": 0.052, "quench_ps": 13.8, "structure_from_learned_potential": {"lattice_angstrom": [[10.88, 0.0, 0.0], [0.0, 10.88, 0.0], [0.0, 0.0, 31.96]], "sites_fractional": [["Si", 0.0204, 0.0285, 0.4271], ["Si", 0.2121, 0.2484, 0.43], ["Si", 0.0056, 0.4956, 0.4266], ["Si", 0.2985, 0.7933, 0.4299], ["Si", 0.4972, 0.0005, 0.4159], ["Si", 0.707, 0.1956, 0.4265], ["Si", 0.5172, 0.533, 0.4276], ["Si", 0.7349, 0.7271, 0.4274], ["Si", 0.1145, 0.3711, 0.38], ["Si", 0.3632, 0.1387, 0.3849], ["Si", 0.1341, 0.8813, 0.388], ["Si", 0.3782, 0.6357, 0.3834], ["Si", 0.6197, 0.3706, 0.3894], ["Si", 0.8694, 0.1197, 0.3833], ["Si", 0.6309, 0.8689, 0.3812], ["Si", 0.8778, 0.6225, 0.3851], ["Si", 0.9921, 0.2453, 0.3394], ["Si", 0.2497, 0.0036, 0.3414], ["Si", 0.0044, 0.753, 0.3437], ["Si", 0.2498, 0.5022, 0.342], ["Si", 0.4973, 0.2546, 0.3421], ["Si", 0.7516, 0.9963, 0.3394], ["Si", 0.5017, 0.7505, 0.3389], ["Si", 0.749, 0.495, 0.3433], ["Si", 0.125, 0.125, 0.2979], ["Si", 0.375, 0.375, 0.2979], ["Si", 0.125, 0.625, 0.2979], ["Si", 0.375, 0.875, 0.2979], ["Si", 0.625, 0.125, 0.2979], ["Si", 0.875, 0.375, 0.2979], ["Si", 0.625, 0.625, 0.2979], ["Si", 0.875, 0.875, 0.2979], ["Si", 0.0, 0.0, 0.2553], ["Si", 0.25, 0.25, 0.2553], ["Si", 0.0, 0.5, 0.2553], ["Si", 0.25, 0.75, 0.2553], ["Si", 0.5, 0.0, 0.2553], ["Si", 0.75, 0.25, 0.2553], ["Si", 0.5, 0.5, 0.2553], ["Si", 0.75, 0.75, 0.2553], ["Si", 0.125, 0.375, 0.2128], ["Si", 0.375, 0.125, 0.2128], ["Si", 0.125, 0.875, 0.2128], ["Si", 0.375, 0.625, 0.2128], ["Si", 0.625, 0.375, 0.2128], ["Si", 0.875, 0.125, 0.2128], ["Si", 0.625, 0.875, 0.2128], ["Si", 0.875, 0.625, 0.2128], ["Si", 0.0, 0.25, 0.1702], ["Si", 0.25, 0.0, 0.1702], ["Si", 0.0, 0.75, 0.1702], ["Si", 0.25, 0.5, 0.1702], ["Si", 0.5, 0.25, 0.1702], ["Si", 0.75, 0.0, 0.1702], ["Si", 0.5, 0.75, 0.1702], ["Si", 0.75, 0.5, 0.1702], ["Si", 0.125, 0.125, 0.1277], ["Si", 0.375, 0.375, 0.1277], ["Si", 0.125, 0.625, 0.1277], ["Si", 0.375, 0.875, 0.1277], ["Si", 0.625, 0.125, 0.1277], ["Si", 0.875, 0.375, 0.1277], ["Si", 0.625, 0.625, 0.1277], ["Si", 0.875, 0.875, 0.1277], ["Si", 0.9986, 0.9994, 0.0842], ["Si", 0.2533, 0.247, 0.0836], ["Si", 0.0078, 0.4935, 0.0844], ["Si", 0.2427, 0.7551, 0.085], ["Si", 0.5037, 0.9964, 0.0849], ["Si", 0.742, 0.2571, 0.0867], ["Si", 0.4989, 0.5012, 0.0845], ["Si", 0.7513, 0.7484, 0.0837], ["Si", 0.131, 0.3676, 0.0378], ["Si", 0.3875, 0.1274, 0.0436], ["Si", 0.1175, 0.8746, 0.0387], ["Si", 0.37, 0.6279, 0.0447], ["Si", 0.6229, 0.3798, 0.0407], ["Si", 0.8648, 0.1288, 0.0471], ["Si", 0.6247, 0.8692, 0.0395], ["Si", 0.8825, 0.6219, 0.0443], ["Si", 0.9697, 0.2612, 0.0022], ["Si", 0.2742, 0.9842, 0.0037], ["Si", 0.0152, 0.7193, 0.9959], ["Si", 0.2375, 0.5241, 0.9987], ["Si", 0.5438, 0.2482, 0.9864], ["Si", 0.7266, 0.0255, 0.0024], ["Si", 0.4682, 0.7683, 0.0003], ["Si", 0.7784, 0.4846, 0.0003], ["O", 0.2269, 0.0029, 0.7389], ["Zr", 0.2473, 0.8832, 0.6624], ["Ta", 0.8315, 0.3466, 0.507], ["O", 0.266, 0.7373, 0.4767], ["Ta", 0.2446, 0.8132, 0.5358], ["Ta", 0.7297, 0.9553, 0.8238], ["O", 0.0516, 0.5618, 0.6247], ["O", 0.6853, 0.2159, 0.6157], ["O", 0.9092, 0.6951, 0.5454], ["Ta", 0.881, 0.0958, 0.9193], ["O", 0.4324, 0.5104, 0.4686], ["O", 0.4181, 0.829, 0.6363], ["O", 0.4939, 0.6927, 0.9558], ["O", 0.6, 0.0933, 0.438], ["O", 0.2215, 0.8803, 0.863], ["O", 0.3789, 0.0383, 0.8151], ["O", 0.02, 0.0258, 0.8894], ["O", 0.4006, 0.0319, 0.9035], ["O", 0.3691, 0.8753, 0.9869], ["Zr", 0.8787, 0.6019, 0.9094], ["Ta", 0.2942, 0.1712, 0.9253], ["O", 0.8221, 0.7083, 0.6369], ["Zr", 0.5609, 0.9223, 0.6674], ["Ta", 0.9066, 0.8524, 0.5105], ["O", 0.1761, 0.297, 0.9322], ["O", 0.2625, 0.5911, 0.7865], ["O", 0.2854, 0.2251, 0.8668], ["O", 0.804, 0.9932, 0.9594], ["O", 0.1467, 0.5684, 0.5376], ["O", 0.6278, 0.6286, 0.4399], ["O", 0.6737, 0.0799, 0.7908], ["O", 0.1362, 0.085, 0.8138], ["O", 0.7641, 0.5928, 0.7717], ["O", 0.9861, 0.3045, 0.6305], ["Ta", 0.0716, 0.9539, 0.8391], ["O", 0.9526, 0.9658, 0.4672], ["Zr", 0.8944, 0.709, 0.8002], ["O", 0.9898, 0.3551, 0.7316], ["O", 0.0807, 0.7961, 0.6739], ["O", 0.7163, 0.801, 0.7926], ["Ta", 0.3797, 0.672, 0.6041], ["O", 0.3617, 0.8174, 0.8008], ["O", 0.35, 0.4926, 0.6025], ["O", 0.1708, 0.5219, 0.72], ["Ta", 0.3882, 0.4246, 0.6565], ["O", 0.9314, 0.4297, 0.4654], ["O", 0.372, 0.6795, 0.5457], ["Ta", 0.3845, 0.9498, 0.7538], ["O", 0.5181, 0.4882, 0.8945], ["O", 0.6881, 0.5601, 0.7027], ["O", 0.2214, 0.0529, 0.9611], ["O", 0.1256, 0.5654, 0.4463], ["O", 0.9389, 0.4152, 0.5557], ["O", 0.3408, 0.6101, 0.6661], ["O", 0.8226, 0.2233, 0.5572], ["O", 0.4399, 0.2449, 0.6651], ["Zr", 0.0632, 0.426, 0.67], ["O", 0.2272, 0.3367, 0.6655], ["Ta", 0.2531, 0.7098, 0.8305], ["O", 0.3207, 0.9514, 0.5339], ["O", 0.9343, 0.55, 0.6972], ["O", 0.5792, 0.9089, 0.8513], ["O", 0.4133, 0.2401, 0.9586], ["Ta", 0.4112, 0.924, 0.8602], ["Ta", 0.2966, 0.2095, 0.8018], ["O", 0.1597, 0.3566, 0.8198], ["O", 0.3158, 0.788, 0.7198], ["O", 0.8784, 0.3748, 0.9892], ["Ta", 0.3409, 0.6124, 0.7292], ["O", 0.8092, 0.2455, 0.9061], ["O", 0.7758, 0.2207, 0.4707], ["O", 0.9524, 0.7312, 0.9503], ["O", 0.9973, 0.5438, 0.7898], ["Ta", 0.6205, 0.2501, 0.6745], ["O", 0.7842, 0.022, 0.874], ["Ta", 0.6718, 0.3597, 0.8958], ["O", 0.8665, 0.7116, 0.8597], ["Ta", 0.9329, 0.7151, 0.6811], ["Ta", 0.7026, 0.0732, 0.5714], ["O", 0.7995, 0.774, 0.4708], ["Ta", 0.675, 0.5958, 0.6433], ["Zr", 0.1679, 0.4059, 0.8823], ["O", 0.415, 0.1379, 0.7519], ["O", 0.7046, 0.4388, 0.5141], ["O", 0.1148, 0.1381, 0.4433], ["O", 0.7616, 0.3415, 0.7896], ["O", 0.9131, 0.9174, 0.8119], ["O", 0.2628, 0.5704, 0.8721], ["O", 0.2143, 0.2685, 0.7506], ["O", 0.2274, 0.7796, 0.5991], ["O", 0.8529, 0.7773, 0.7276], ["O", 0.7558, 0.5535, 0.9562], ["Ta", 0.4123, 0.5994, 0.9142], ["O", 0.0748, 0.8534, 0.5263], ["O", 0.239, 0.3421, 0.4693], ["Zr", 0.258, 0.5233, 0.4859], ["O", 0.6305, 0.7531, 0.6796], ["O", 0.5822, 0.0925, 0.5375], ["O", 0.7815, 0.4937, 0.6084], ["O", 0.623, 0.3232, 0.7288], ["O", 0.9831, 0.1732, 0.9609], ["O", 0.4001, 0.743, 0.8756], ["O", 0.0921, 0.7654, 0.815], ["Zr", 0.6025, 0.2531, 0.7905], ["O", 0.3092, 0.5083, 0.9521], ["O", 0.4001, 0.9971, 0.6901], ["O", 0.6392, 0.0893, 0.6884], ["O", 0.6171, 0.117, 0.9858], ["O", 0.8167, 0.9552, 0.5442], ["O", 0.6169, 0.3316, 0.9515], ["O", 0.6443, 0.9667, 0.6137], ["O", 0.5006, 0.6439, 0.7536], ["O", 0.4038, 0.4524, 0.7159], ["O", 0.4236, 0.3188, 0.8032], ["O", 0.5654, 0.4362, 0.6472], ["Ta", 0.0042, 0.5702, 0.568], ["O", 0.1299, 0.6232, 0.9877], ["Zr", 0.2845, 0.1592, 0.6985], ["Zr", 0.7949, 0.4283, 0.7371], ["Ta", 0.6529, 0.7154, 0.7408], ["O", 0.4036, 0.9005, 0.4393], ["O", 0.196, 0.0548, 0.6566], ["O", 0.02, 0.4908, 0.8964], ["O", 0.551, 0.8808, 0.7385], ["Ta", 0.8293, 0.3276, 0.6092], ["O", 0.6042, 0.2641, 0.8545], ["Ta", 0.1064, 0.4327, 0.7673], ["O", 0.5576, 0.655, 0.6066], ["O", 0.786, 0.3337, 0.6723], ["O", 0.7659, 0.4852, 0.8756]]}, "structure_after_r2scan": {"lattice_angstrom": [[10.88, 0.0, 0.0], [0.0, 10.88, 0.0], [0.0, 0.0, 31.96]], "sites_fractional": [["Si", 0.0214, 0.03, 0.4253], ["Si", 0.2117, 0.2477, 0.4271], ["Si", 0.0068, 0.499, 0.4235], ["Si", 0.3011, 0.7963, 0.4288], ["Si", 0.4988, 0.0029, 0.4158], ["Si", 0.7071, 0.198, 0.4266], ["Si", 0.5182, 0.5347, 0.4272], ["Si", 0.7335, 0.7294, 0.4269], ["Si", 0.1147, 0.3717, 0.3783], ["Si", 0.3645, 0.1394, 0.3847], ["Si", 0.1352, 0.8818, 0.3876], ["Si", 0.3793, 0.6367, 0.3832], ["Si", 0.6196, 0.3716, 0.3897], ["Si", 0.8678, 0.1208, 0.3832], ["Si", 0.6306, 0.8709, 0.3812], ["Si", 0.8757, 0.6258, 0.3846], ["Si", 0.9913, 0.2445, 0.3388], ["Si", 0.2508, 0.0045, 0.341], ["Si", 0.0048, 0.7538, 0.3431], ["Si", 0.2511, 0.5032, 0.3413], ["Si", 0.4981, 0.2549, 0.3419], ["Si", 0.7517, 0.9965, 0.3391], ["Si", 0.5027, 0.7515, 0.3386], ["Si", 0.7487, 0.4952, 0.3431], ["Si", 0.125, 0.125, 0.2979], ["Si", 0.375, 0.375, 0.2979], ["Si", 0.125, 0.625, 0.2979], ["Si", 0.375, 0.875, 0.2979], ["Si", 0.625, 0.125, 0.2979], ["Si", 0.875, 0.375, 0.2979], ["Si", 0.625, 0.625, 0.2979], ["Si", 0.875, 0.875, 0.2979], ["Si", 0.0, 0.0, 0.2553], ["Si", 0.25, 0.25, 0.2553], ["Si", 0.0, 0.5, 0.2553], ["Si", 0.25, 0.75, 0.2553], ["Si", 0.5, 0.0, 0.2553], ["Si", 0.75, 0.25, 0.2553], ["Si", 0.5, 0.5, 0.2553], ["Si", 0.75, 0.75, 0.2553], ["Si", 0.125, 0.375, 0.2128], ["Si", 0.375, 0.125, 0.2128], ["Si", 0.125, 0.875, 0.2128], ["Si", 0.375, 0.625, 0.2128], ["Si", 0.625, 0.375, 0.2128], ["Si", 0.875, 0.125, 0.2128], ["Si", 0.625, 0.875, 0.2128], ["Si", 0.875, 0.625, 0.2128], ["Si", 0.0, 0.25, 0.1702], ["Si", 0.25, 0.0, 0.1702], ["Si", 0.0, 0.75, 0.1702], ["Si", 0.25, 0.5, 0.1702], ["Si", 0.5, 0.25, 0.1702], ["Si", 0.75, 0.0, 0.1702], ["Si", 0.5, 0.75, 0.1702], ["Si", 0.75, 0.5, 0.1702], ["Si", 0.125, 0.125, 0.1277], ["Si", 0.375, 0.375, 0.1277], ["Si", 0.125, 0.625, 0.1277], ["Si", 0.375, 0.875, 0.1277], ["Si", 0.625, 0.125, 0.1277], ["Si", 0.875, 0.375, 0.1277], ["Si", 0.625, 0.625, 0.1277], ["Si", 0.875, 0.875, 0.1277], ["Si", 0.9998, 0.9973, 0.0848], ["Si", 0.2563, 0.2459, 0.0839], ["Si", 0.008, 0.4937, 0.0842], ["Si", 0.243, 0.754, 0.0847], ["Si", 0.5042, 0.9968, 0.0846], ["Si", 0.7431, 0.2564, 0.0867], ["Si", 0.5004, 0.5, 0.0845], ["Si", 0.7525, 0.7472, 0.084], ["Si", 0.1373, 0.3692, 0.0383], ["Si", 0.3912, 0.1305, 0.0423], ["Si", 0.1183, 0.8756, 0.0381], ["Si", 0.3717, 0.6267, 0.0443], ["Si", 0.6245, 0.3795, 0.0403], ["Si", 0.8672, 0.126, 0.0479], ["Si", 0.63, 0.8707, 0.0394], ["Si", 0.881, 0.6208, 0.0434], ["Si", 0.9776, 0.2586, 0.0056], ["Si", 0.2767, 0.9853, 0.0045], ["Si", 0.0147, 0.7193, 0.9972], ["Si", 0.238, 0.5275, 0.9973], ["Si", 0.5363, 0.2425, 0.9909], ["Si", 0.73, 0.0283, 0.0018], ["Si", 0.4701, 0.7718, 0.0026], ["Si", 0.7822, 0.4766, 0.0007], ["O", 0.236, 0.9991, 0.7314], ["Zr", 0.2581, 0.9054, 0.6646], ["Ta", 0.8403, 0.3519, 0.5052], ["O", 0.268, 0.7416, 0.4761], ["Ta", 0.2497, 0.8239, 0.5332], ["Ta", 0.7459, 0.973, 0.8225], ["O", 0.0593, 0.5769, 0.6241], ["O", 0.7038, 0.2281, 0.6173], ["O", 0.9121, 0.6964, 0.5439], ["Ta", 0.8933, 0.1084, 0.9204], ["O", 0.4328, 0.5108, 0.4683], ["O", 0.4254, 0.848, 0.636], ["O", 0.4963, 0.6968, 0.9573], ["O", 0.6012, 0.0951, 0.4389], ["O", 0.2345, 0.8936, 0.8618], ["O", 0.3918, 0.0498, 0.8142], ["O", 0.034, 0.0465, 0.887], ["O", 0.4124, 0.0409, 0.9023], ["O", 0.3716, 0.8767, 0.9874], ["Zr", 0.8887, 0.6045, 0.9083], ["Ta", 0.2962, 0.1717, 0.9253], ["O", 0.8334, 0.7241, 0.635], ["Zr", 0.5727, 0.9382, 0.6662], ["Ta", 0.9075, 0.8578, 0.5091], ["O", 0.1754, 0.2967, 0.9298], ["O", 0.2767, 0.6037, 0.7857], ["O", 0.2995, 0.2351, 0.866], ["O", 0.8071, 0.0043, 0.9573], ["O", 0.1583, 0.5762, 0.5359], ["O", 0.6275, 0.631, 0.4406], ["O", 0.6947, 0.1027, 0.7906], ["O", 0.1531, 0.0951, 0.8099], ["O", 0.7806, 0.6087, 0.7702], ["O", 0.0008, 0.3171, 0.6312], ["Ta", 0.086, 0.9695, 0.8377], ["O", 0.9559, 0.9693, 0.4666], ["Zr", 0.9098, 0.7228, 0.8003], ["O", 0.0082, 0.3722, 0.7299], ["O", 0.0928, 0.816, 0.6732], ["O", 0.7332, 0.8164, 0.7912], ["Ta", 0.3899, 0.6934, 0.6025], ["O", 0.3751, 0.83, 0.7999], ["O", 0.364, 0.5138, 0.6016], ["O", 0.1877, 0.5371, 0.7189], ["Ta", 0.404, 0.4425, 0.6549], ["O", 0.9403, 0.4319, 0.4641], ["O", 0.3962, 0.7138, 0.5456], ["Ta", 0.3948, 0.9622, 0.7526], ["O", 0.5281, 0.5015, 0.8967], ["O", 0.7045, 0.5761, 0.7015], ["O", 0.2274, 0.0497, 0.9599], ["O", 0.1256, 0.5727, 0.4429], ["O", 0.9498, 0.4232, 0.5552], ["O", 0.3598, 0.6228, 0.6664], ["O", 0.8353, 0.2327, 0.5573], ["O", 0.4576, 0.2619, 0.6658], ["Zr", 0.0791, 0.4418, 0.6692], ["O", 0.2445, 0.3539, 0.6638], ["Ta", 0.2653, 0.7241, 0.8301], ["O", 0.3109, 0.9686, 0.5302], ["O", 0.9509, 0.5671, 0.697], ["O", 0.5951, 0.9241, 0.8492], ["O", 0.4068, 0.2425, 0.9599], ["Ta", 0.4268, 0.9352, 0.8589], ["Ta", 0.3134, 0.2268, 0.8025], ["O", 0.1819, 0.3748, 0.8195], ["O", 0.3361, 0.7981, 0.7188], ["O", 0.8856, 0.3695, 0.9916], ["Ta", 0.36, 0.6248, 0.7293], ["O", 0.8231, 0.2605, 0.91], ["O", 0.7784, 0.2247, 0.4708], ["O", 0.9453, 0.7314, 0.9521], ["O", 0.0134, 0.5579, 0.7888], ["Ta", 0.637, 0.265, 0.6761], ["O", 0.8, 0.0387, 0.8721], ["Ta", 0.6863, 0.379, 0.903], ["O", 0.8855, 0.7212, 0.8591], ["Ta", 0.9473, 0.7298, 0.6783], ["Ta", 0.7144, 0.0874, 0.5706], ["O", 0.799, 0.779, 0.4703], ["Ta", 0.6881, 0.6111, 0.642], ["Zr", 0.1834, 0.4164, 0.8837], ["O", 0.4123, 0.1469, 0.751], ["O", 0.7156, 0.4459, 0.5128], ["O", 0.1144, 0.1393, 0.4421], ["O", 0.7943, 0.3627, 0.7899], ["O", 0.9272, 0.9324, 0.8106], ["O", 0.2707, 0.5874, 0.8711], ["O", 0.228, 0.2852, 0.7505], ["O", 0.235, 0.7885, 0.5974], ["O", 0.8614, 0.7922, 0.7234], ["O", 0.7595, 0.5225, 0.9517], ["Ta", 0.4183, 0.611, 0.9141], ["O", 0.0758, 0.8518, 0.5257], ["O", 0.2368, 0.3425, 0.4665], ["Zr", 0.256, 0.5208, 0.4815], ["O", 0.6413, 0.7686, 0.6794], ["O", 0.5907, 0.1128, 0.5389], ["O", 0.7945, 0.5062, 0.6078], ["O", 0.6452, 0.3358, 0.7309], ["O", 0.9947, 0.1714, 0.9637], ["O", 0.414, 0.7555, 0.8746], ["O", 0.1057, 0.7809, 0.8135], ["Zr", 0.6365, 0.2789, 0.7956], ["O", 0.3052, 0.5141, 0.9486], ["O", 0.4165, 0.0165, 0.689], ["O", 0.6538, 0.1038, 0.689], ["O", 0.6166, 0.1143, 0.9861], ["O", 0.8214, 0.9641, 0.5436], ["O", 0.608, 0.3217, 0.9518], ["O", 0.6565, 0.9826, 0.6137], ["O", 0.5194, 0.6562, 0.7539], ["O", 0.4217, 0.4656, 0.7149], ["O", 0.4471, 0.3266, 0.8025], ["O", 0.5812, 0.451, 0.6462], ["Ta", 0.0147, 0.5797, 0.5662], ["O", 0.1289, 0.6244, 0.9859], ["Zr", 0.2992, 0.1779, 0.697], ["Zr", 0.8168, 0.4457, 0.7356], ["Ta", 0.6698, 0.7306, 0.7398], ["O", 0.4061, 0.9025, 0.4395], ["O", 0.2133, 0.0771, 0.6542], ["O", 0.0319, 0.4979, 0.8951], ["O", 0.5608, 0.8969, 0.7387], ["Ta", 0.8456, 0.3406, 0.6086], ["O", 0.6267, 0.2874, 0.8582], ["Ta", 0.1257, 0.4488, 0.7667], ["O", 0.5706, 0.6735, 0.607], ["O", 0.8014, 0.3508, 0.6724], ["O", 0.7721, 0.5015, 0.8737]]}, "definitions": "The barrier for holes is the channel's valence edge less the insulator's, and that for electrons is the insulator's conduction edge less the channel's. By our own rule, the glass's valence edge passes over one filled level for every 20 anions, which in oxides usually puts it 0.2 to 0.7 eV under the highest, and with nitrogen can put it further. Its conduction edge passes over up to as many empty levels that are spread over fewer than ten atoms.", "run_times": ["r²SCAN and HSE06 on the channel's crystal in our DFT code (8 atoms): 26 s on 16 vCPUs (Intel Xeon).", "melt, quench and vibrations of the glass with PET-MAD, 6 runs (97 atoms): 1,960 to 2,048 s each on 4 vCPUs (AMD EPYC).", "r²SCAN relaxation of the glass in our DFT code, 6 runs (97 atoms): 258 to 1,275 s each on 16 vCPUs (AMD EPYC, Intel Xeon).", "levels of the glass in our DFT code, once with HSE06 and twice with dielectric-dependent PBE0, 6 runs (97 atoms): 197 to 772 s each on 16 vCPUs (AMD EPYC, Intel Xeon).", "melt and quench of the insulator on the channel with PET-MAD, 10 runs (218 atoms): 701 to 1,344 s each on 16 vCPUs (AMD EPYC, Intel Xeon).", "r²SCAN relaxation of the stack in our DFT code, 10 runs (218 atoms): 162 to 527 s each on 16 vCPUs (AMD EPYC, Intel Xeon)."]}